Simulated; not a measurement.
{"formula": "KH", "space_group": "Fm-3m", "property": "relaxed structure and ground state", "method": {"name": "B3LYP", "program": "dft", "in_general": "The crystal is relaxed with density functional theory in a plane-wave PAW code, using B3LYP, a hybrid functional that was fitted to molecules, with a fifth of exact exchange, with spin. DFT starts from a learned potential's guess (PET-MAD or PET-OMat) where that lies near the starting structure, and from the starting structure too where the guess goes far. A few collinear magnetic orders are tried wherever a moment survives, and the relaxation keeps the starting symmetry unless such an order lowers it. All this is at 0 K, for perfectly ordered crystals, without zero-point energy, spin–orbit coupling, a Hubbard U or long-range dispersion forces. Here r²SCAN relaxes each crystal first and searches its magnetic orders. B3LYP then relaxes it again on a coarser k-mesh, and its energy is corrected to the usual mesh by the change that r²SCAN shows between the two. In HSE06, where we tested it, that leaves an error of about 2 meV per atom in an insulator, and up to 20 in a metal. Where both functionals give a crystal no moments and a gap of over 0.15 eV, and r²SCAN shows that the coarser mesh displaces its structure, that is corrected in the same way."}, "structure": {"cell": {"a": 5.708}, "sites": [["K", "4a", 0, 0, 0], ["H", "4b", 0.5, 0.5, 0.5]], "relaxed_in": "B3LYP", "starting_structure": "a measured one from the Crystallography Open Database", "before_relaxation": {"space_group": "Fm-3m", "cell": {"a": 5.7}, "sites": [["K", "4a", 0, 0, 0], ["H", "4b", 0.5, 0.5, 0.5]]}}, "values": {"volume_Å3_per_atom": 23.25, "density_g_per_cm3": 1.43, "formation_energy_eV_per_atom": -0.313, "band_gap_eV": 4.99, "least_direct_gap_eV": 4.99, "magnetic_order": "none"}, "measured": ["Measured at an unlisted temperature: a = 5.700 Å (Wyckoff, Crystal Structures, volume 1, 1963; COD 9008653). The relaxed volume is 0.4% larger."], "notes_on_the_results": {"notes": ["Relaxed KH: space group Fm-3m, 2 atoms in the primitive cell, 23.25 Å³ per atom, 1.43 g/cm³", "Neighbours: K has 6 H at 2.85 Å [KH₆ octahedron]. H has 6 K at 2.85 Å.", "Formation energy: −0.313 eV per atom, from bcc K (space group Im-3m) and H₂ molecules.", "Magnetism: no moments.", "r²SCAN had relaxed the crystal to 22.64 Å³ per atom.", "Band gap (B3LYP): 4.99 eV, direct, at L. On this structure r²SCAN's gap is 3.87 eV, and direct."]}, "run_times": {"this_calculation": ["r²SCAN single point, 3 runs (2 atoms): from 2 s (9×9×9 k-mesh) to 3 s (6×6×6 k-mesh, spin-polarised) on 4 vCPUs (AMD EPYC), summing to 7 s.", "r²SCAN relaxation, 2 runs (2 atoms): 3 s (9×9×9 k-mesh, 2 steps) and 4 s (6×6×6 k-mesh, 4 steps) on 4 vCPUs (AMD EPYC).", "B3LYP relaxation (2 atoms, 4×4×4 k-mesh, 4 steps): 5 s on 16 vCPUs (Intel Xeon).", "r²SCAN single point with band energies, 2 runs (2 atoms, 6×6×6 k-mesh): 2 s (bands at 11 k-points) and 3 s (bands at 53 k-points) on 4 vCPUs (AMD EPYC).", "B3LYP single point with band energies (2 atoms, 5×5×5 k-mesh, bands at 2 k-points): 4 s on 16 vCPUs (AMD EPYC).", "Together these used 3.7 vCPU-minutes."]}}